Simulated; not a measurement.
{"formula": "C28H28CoN2O6", "space_group": "P-1", "property": "magnetic ground state among collinear orders", "method": {"name": "r²SCAN+rVV10", "program": "dft", "known_error": "On insulators without a U in our tests, it told rightly whether a magnet has a net moment or is an antiferromagnet in 124 of 135, missed measured ordered moments by 0.4 μB on average, and gave an order to 9 of 22 that really have none. Its competing phases and elements may have used any of our builds. Put on one zero, their energies agreed within 0.13 meV per atom in nine of ten, but about one magnetic run in fifty ended in another state."}, "notes": ["The moments are spins alone, and a site's is that within a sphere whose radius is about 0.4 of its atom's shortest bond.", "A label such as O2 counts that element's sites, in the structure's order.", "Without a U, the gap in r²SCAN+rVV10 of a compound with moments on an open d shell can be several times too narrow."], "caution": "Some of these results are doubtful; see the notes after them.", "values": {"magnetic_order": "ferromagnetic", "kind_of_order_is_decided_in_this_method": false, "net_moment_μB_per_formula_unit": 3.0, "magnetisation_T": 0.061, "site_moments_μB": {"Co": 2.56, "O2": 0.04, "O3": 0.05}, "list_of_orders": [{"order": "spins opposed in all of the Co–Co pairs at 6.06 Å, none at 9.36 Å and all at 10.83 Å", "energy_meV_per_magnetic_atom": -0.1}, {"order": "spins opposed in all of the Co–Co pairs at 6.06 Å, all at 9.36 Å and all at 10.83 Å", "energy_meV_per_magnetic_atom": -0.1}, {"order": "spins opposed in none of the Co–Co pairs at 6.06 Å, all at 9.36 Å and all at 10.83 Å", "energy_meV_per_magnetic_atom": 0.0}, {"order": "spins opposed in all of the Co–Co pairs at 6.06 Å, all at 9.36 Å and none at 10.83 Å", "energy_meV_per_magnetic_atom": 0.0}, {"order": "parallel spins", "energy_meV_per_magnetic_atom": 0}]}, "structure": {"cell": {"a": 6.058, "b": 9.358, "c": 10.827, "alpha": 97.94, "beta": 97.16, "gamma": 106.72}, "sites": [["N", "2i", 0.2484, 0.6293, 0.8806], ["H", "2i", 0.0355, 0.4391, 0.7506], ["H", "2i", 0.0919, 0.4068, 0.9072], ["H", "2i", 0.1035, 0.4888, 0.1301], ["H", "2i", 0.0918, 0.3269, 0.2831], ["H", "2i", 0.2997, 0.8078, 0.6705], ["H", "2i", 0.3355, 0.9044, 0.4755], ["H", "2i", 0.3412, 1.0041, 0.3345], ["H", "2i", 0.3811, 0.859, 0.9404], ["H", "2i", 0.3715, 0.6542, 0.3578], ["H", "2i", 0.4455, 0.369, 0.4429], ["H", "2i", 0.3867, 0.7563, 0.1589], ["H", "2i", 0.3981, 0.268, 0.1223], ["H", "2i", 0.4564, 0.5729, 0.754], ["H", "2i", 0.4692, 0.4558, 0.0904], ["Co", "1a", 0, 0, 0], ["C", "2i", 0.027, 0.1137, 0.7181], ["C", "2i", 0.036, 0.1723, 0.6008], ["C", "2i", 0.0563, 0.4883, 0.8507], ["C", "2i", 0.0763, 0.2885, 0.3722], ["C", "2i", 0.1428, 0.7892, 0.6018], ["C", "2i", 0.1622, 0.8455, 0.4909], ["C", "2i", 0.1902, 0.9767, 0.2582], ["C", "2i", 0.2216, 0.7622, 0.9259], ["C", "2i", 0.2397, 0.1392, 0.8051], ["C", "2i", 0.2568, 0.2547, 0.5742], ["C", "2i", 0.2728, 0.31, 0.4602], ["C", "2i", 0.4557, 0.2255, 0.7735], ["C", "2i", 0.463, 0.2804, 0.664], ["C", "2i", 0.4731, 0.6201, 0.8542], ["O", "2i", 0.0327, 0.7766, 0.9501], ["O", "2i", 0.2311, 0.031, 0.1609], ["O", "2i", 0.2523, 0.0882, 0.9085]], "relaxed_in": "r²SCAN+rVV10", "starting_structure": "a measured one from the Crystallography Open Database"}, "ground_state": {"method": "r²SCAN+rVV10", "program": "dft", "energy_above_hull_meV_per_atom": 172}, "notes_on_the_results": {"notes": ["By their coarse meshes of k-points, the list's energies can be several meV off.", "The lowest orders that were compared lie within 1 meV per magnetic atom of each other, so in this method the crystal would order only below about 10 K, if at all, unless other pairs of spins couple more strongly.", "Its volume ends 9% smaller than in the measured structure from which it began. The calculation leaves out thermal and zero-point expansion.", "The magnetic order is undecided, since the lowest states are too close to rank with confidence. One of them has opposed spins and no net moment, and the values are for another.", "This is the lowest state found from nine collinear starts. The list's distances and energies, per Co, are from rougher runs with fewer k-points, on the structure relaxed from parallel spins. With the full k-points, and relaxed only where that promised a gain, the best other state lies within 0.1 meV per Co of it. The list leaves out further states, from 0.0 up.", "Other spin states of Co were relaxed from the one that is given, of a net 3 μB per Co, with any net moment held. They kept its symmetry, so another distortion could lower them. The state of 1 μB lies 8 meV per Co higher."]}}